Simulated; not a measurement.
{"material": "amorphous InGaZnO₄", "defect": "Nb in place of In", "method": "These results are calculated by density functional theory, in the hybrid HSE06 unless a key names another functional. The film is modelled by 6 periodic cells, with no surface, which were chosen from 8 for a low energy and a wide gap. First the learned potential PET-MAD-S 1.6 quenched them from the melt at about 60 K/ps, with springs to keep hot anions from pairing. r²SCAN then aged each by keeping whichever of over 100 local disturbances lowered it, and r²SCAN+rVV10 relaxed it to zero stress. Plain r²SCAN then relaxed its atoms once more. Each site is a random In atom of a cell. The film only relaxes about the defect, and isn't melted or annealed with it, so an impurity that was there during growth may be bonded otherwise. Our plane-wave PAW DFT code relaxed each charge at fixed volume and spin, first in r²SCAN (500 eV) from distorted starts and from the neighbouring charges' structures, and then in HSE06 (450 eV) from the best of those, at the k-point (¼, ¼, ¼), with Γ too for the band edges. Spin–orbit coupling and zero-point motion are left out. Charged cells have Kumagai and Oba's correction, and vertical levels that of Gake et al., both in our own code, with the film's dielectric constants from perturbation theory in r²SCAN, at Γ in one to three of its cells. A carrier that is trapped away from the defect gets a point charge of its own, even in a neutral cell. Where such a neutral has one pair and no spin, the defect's point charge is shifted by the dipole of the ions' moves. With a distant carrier the correction is rough, and can be off by more than the error stated below.", "known_error": "In our tests, mostly on vacancies, H and main-group guests in oxides and nitrides, a site's thermodynamic level in HSE06 moved by 0.05 eV in VASP at the same structures (root mean square), by 0.2 in a cell four times as large, and by 0.2 with 60% more starts, which moved a mean of six sites by 0.1. Most hardly moved, and a few by 1 eV or more. Those starts moved HSE06's vertical levels by 0.4 eV, and formation energies in both HSE06 and r²SCAN by 0.2, apart from two sites in Si₃N₄. Where we compared them, HSE06's gaps of such cells lay from about 1.5 eV under measured ones (SiO₂ and AlN) to about 1 over (Nb₂O₅), so whether a level near an edge is in a real film's gap isn't settled.", "check_against_measurements": "In HSE06, eleven vertical levels in amorphous oxides were 0.9 eV from measured absorption, photoemission and detrapping energies (root mean square), which misses our bar of 0.6, though an absorption also has the attraction that these leave out. The error in a change was 1.2 eV, against 2.1 for predicting none. HSE06's thermodynamic levels in two silicate glasses failed against redox potentials in melts: under 80% of pairs were in order, and changes were worse than predicting none. A melt compensates each charge and these cells don't, and the errors follow the defect's charge, by about 1 eV for each unit.", "definitions": "A level is the Fermi level at which two relaxed charges are equal in energy, whatever barrier lies between them. A vertical level keeps the atoms of its first charge, and has no attraction between electron and hole. Each method's edges are its own highest filled and lowest empty levels of the same cell with nothing added. They can be tail states, and they and the film's own traps can lie on the miscoordinated atoms that a fast quench leaves. U is the level at which a charge gains an electron less that at which it loses one. It is given only at sites where every carrier is on or beside the defect, and the spin on the Nb changes in both steps with no bond between anions made or broken, so its mean needn't be the difference of the mean levels. A carrier counts as spread if under about half of it lies in a sphere of 15 atoms' volume. So small a cell can't hold a shallow, hydrogen-like state. A state with no unpaired electron is spin-restricted. Each method has its own state of each charge, which is the lowest that it found before any correction, except that one with a spread carrier has to be 0.7 eV lower to count, and one with a carrier trapped elsewhere 0.5 eV. Charges that weren't tried can be lower, as the film itself can trap further carriers. A bond is any contact within 0.45 Å of the covalent radii's sum that no third atom bridges at over 80°. But two cations, or two anions, that have two N or O neighbours in common count as bonded only if they share a filled orbital near the gap. Formation energies have the Fermi level at the method's own valence edge, and exchange atoms with bcc Nb and tetragonal In. They leave out what the glass itself gained, where undoing the defect shows a gain. If the Nb held all the change, its formal valence would be the charge plus 3.", "charges_tried": ["+2", "+1", "0", "−1"], "sites": 6, "levels": [{"charges": "+2/+1", "above_valence_edge_in_hse06_ev": {"mean": 2.9, "sites": 1}, "below_conduction_edge_in_hse06_ev": {"mean": -0.13, "sites": 1}, "above_valence_edge_by_site_in_hse06_ev": [2.9, null, null, null, null, null], "notes_on_hse06": ["At 5 of the 6 sites there is no value, as a carrier is spread over the cell at charge +1.", "At 1 of the 6 sites it lies above the conduction edge, so charge +1 is at best metastable."]}, {"charges": "+1/0", "above_valence_edge_in_hse06_ev": null, "below_conduction_edge_in_hse06_ev": null, "above_valence_edge_by_site_in_hse06_ev": [null, null, null, null, null, null], "notes_on_hse06": ["At 3 of the 6 sites there is no value, as a carrier is spread over the cell at charge +1 and 0.", "At 2 of the 6 sites there is no value, as a carrier is spread over the cell at charge +1.", "At 1 of the 6 sites there is no value, as a carrier is spread over the cell at charge 0."]}, {"charges": "0/−1", "above_valence_edge_in_hse06_ev": null, "below_conduction_edge_in_hse06_ev": null, "above_valence_edge_by_site_in_hse06_ev": [null, null, null, null, null, null], "notes_on_hse06": ["At 4 of the 6 sites there is no value, as a carrier is spread over the cell at charge 0 and −1.", "At 2 of the 6 sites there is no value, as a carrier is spread over the cell at charge −1."]}, {"charges": "+2/0", "above_valence_edge_in_hse06_ev": {"mean": 3.07, "standard_deviation": 0.3, "sites": 2}, "below_conduction_edge_in_hse06_ev": {"mean": -0.34, "standard_deviation": 0.35, "sites": 2}, "above_valence_edge_by_site_in_hse06_ev": [null, null, 3.29, null, null, 2.86], "above_valence_edge_in_r2scan_ev": {"mean": 1.88, "sites": 1}, "notes_on_hse06": ["At 4 of the 6 sites there is no value, as a carrier is spread over the cell at charge 0.", "At 2 of the 6 sites it lies above the conduction edge, so charge 0 is at best metastable.", "At 2 of the 6 sites a carrier lies mainly on the film's atoms beyond the defect's first neighbours at charge 0, in a trap that the film has anyway or that the defect made."]}], "vertical_levels": [{"from_charge": "+1", "to_charge": "+2", "above_valence_edge_in_hse06_ev": {"mean": 1.87, "sites": 1}, "below_conduction_edge_in_hse06_ev": {"mean": 0.9, "sites": 1}, "above_valence_edge_by_site_in_hse06_ev": [1.87, null, null, null, null, null], "notes_on_hse06": ["At 5 of the 6 sites there is no value, as a carrier lay away from the defect, the orbital nearest the gap wasn't the defect's, the changed state wasn't found on it, or a calculation failed. Any mean leaves such sites out."]}], "states_in_hse06": [{"charge": "+2", "sites_where_it_is_the_lowest_of_the_charges_tried_somewhere_in_the_gap": 6, "sites_by_unpaired_electrons": {"0": 6}, "bonds_of_the_added_Nb": {"O": {"mean_number": 5.3, "mean_length_angstrom": 1.97}}, "formation_energy_in_r2scan_ev": {"mean": -6.21, "standard_deviation": 0.37, "sites": 6}}, {"charge": "+1", "sites_by_where_its_carriers_lie": {"some spread over the cell": 5, "on or beside the defect": 1}, "sites_where_it_is_the_lowest_of_the_charges_tried_somewhere_in_the_gap": 0, "sites_by_unpaired_electrons": {"1": 1}, "sites_by_element_with_most_spin": {"Nb": 1}, "spin_on_the_added_Nb_where_the_state_has_unpaired_electrons": {"mean": 0.74, "sites": 1}, "bonds_of_the_added_Nb": {"O": {"mean_number": 5.0, "mean_length_angstrom": 2.01}}}, {"charge": "0", "sites_by_where_its_carriers_lie": {"some spread over the cell": 4, "some trapped elsewhere in the film": 2}, "sites_where_it_is_the_lowest_of_the_charges_tried_somewhere_in_the_gap": 0, "sites_by_unpaired_electrons": {"0": 2}, "bonds_of_the_added_Nb": {"O": {"mean_number": 5.5, "mean_length_angstrom": 1.99}}, "formation_energy_in_r2scan_ev": {"mean": -2.57, "sites": 1}}, {"charge": "−1", "sites_by_where_its_carriers_lie": {"some spread over the cell": 6}, "sites_where_it_is_the_lowest_of_the_charges_tried_somewhere_in_the_gap": 0}], "film": {"cells": 6, "atoms_in_a_cell": {"Ga": 15, "In": 15, "O": 60, "Zn": 15}, "atoms_of_all_its_cells_by_number_of_bonds_in_r2scan": {"Ga": {"4": 48, "5": 37, "6": 5}, "In": {"5": 43, "6": 47}, "O": {"2": 1, "3": 147, "4": 210, "5": 2}, "Zn": {"3": 1, "4": 60, "5": 28, "6": 1}}, "density_in_r2scan_rvv10_g_per_cm3": 6.09, "static_dielectric_constant_in_r2scan": 12.78, "electronic_dielectric_constant_in_r2scan": 4.14, "gap_in_hse06_ev": 2.69, "gap_in_r2scan_ev": 1.5, "cells_found_to_trap_one_hole_stably_with_nothing_added_in_hse06": "6 of 6", "level_of_that_hole_above_valence_edge_in_hse06_ev": {"mean": 0.62, "standard_deviation": 0.11, "sites": 6}, "cells_found_to_trap_one_electron_stably_with_nothing_added_in_hse06": "0 of 6"}, "run_times": ["a batch of r²SCAN relaxations in our DFT code, 84 runs (105 atoms): 16 to 949 s each on 16 vCPUs (AMD EPYC, Intel Xeon).", "a batch of r²SCAN single points in our DFT code, 6 runs (105 atoms): 10 to 14 s each on 16 vCPUs (AMD EPYC).", "a batch of HSE06 relaxations in our DFT code, 41 runs (105 atoms): 91 to 2,744 s each on 16 vCPUs (AMD EPYC).", "a batch of HSE06 single points in our DFT code, 7 runs (105 atoms): 35 to 116 s each on 16 vCPUs (AMD EPYC).", "a further r²SCAN relaxation in our DFT code (105 atoms): 59 s on 16 vCPUs (Intel Xeon).", "a further HSE06 relaxation in our DFT code (105 atoms): 672 s on 16 vCPUs (Intel Xeon)."]}